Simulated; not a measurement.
{"formula": "Rb3Tm3ThTe8", "space_group": "R-3m", "property": "relaxed structure and formation energy", "method": {"name": "r²SCAN+rVV10", "program": "our DFT code"}, "notes": ["A learned potential took the relaxation's first steps, and DFT finished it. No distortion of lower symmetry was looked for, except any that an order of spins or orbitals brings, so the crystal may be unstable against one.", "The values with spin–orbit coupling rest on a further run, with no atom moved. All the others leave it out. In our tests on ThN and ThTe, the coupling raised the formation energy by 0.01 eV per atom in our DFT code, but by 0.06 and 0.03 in VASP.", "The hull is built from a list of measured and predicted phases of these elements, in the same method. Most of those were relaxed by a learned potential and then loosely by DFT, which in a few left the potential's cell as it was.", "A label such as Te1 counts that element's sites, in the structure's order.", "The formation energy is relative to bcc Rb, hcp Tm (taken without spin, though weak 5d moments would lower that metal by about 25 meV per atom in r²SCAN with 4f frozen), fcc Th and trigonal Te.", "Our list of phases has no other structure of this formula, so none was compared.", "Tm is calculated as trivalent, with its 4f electrons held in the core, so their moment and levels are left out. Its PAW file is pslibrary's, regenerated with an added f projector that was set by agreement with VASP.", "Holding 4f in the core leaves false steps in formation energy from one lanthanide to the next. The energy above the hull mostly cancels these steps. A frozen 4f shell overstates the lanthanides' contraction. In our r²SCAN tests against measured cells, insulators' volumes were typically 2% too large with Pr or Nd and 1 to 2% too small with Dy to Tm, against 0.5% too large with Y, La or Lu. Tm's empty 4f level may really lie below the conduction band, and narrow the gap.", "Thorium has no stable isotope, so this crystal is radioactive.", "In our tests on compounds of Th, Pa and U, spin–orbit coupling's change in the formation energy was up to 0.08 eV per atom more positive in VASP than in our DFT code.", "The gap in r²SCAN+rVV10 is typically 20 to 30% too narrow, by our tests.", "With spin–orbit coupling a gap in r²SCAN+rVV10 is usually too narrow, so it needn't be nearer the real one than the gap without.", "Its values with spin–orbit coupling are our DFT code's without it, plus the changes that VASP finds in r²SCAN, since our DFT code can't add it with our PAW files that hold 4f electrons in the core."], "structure": {"cell": {"a": 8.824, "c": 25.585}, "sites": [["Rb", "9d", 0.5, 0, 0.5], ["Tm", "9e", 0.5, 0, 0], ["Th", "3a", 0, 0, 0], ["Te", "6c", 0, 0, 0.2674], ["Te", "18h", 0.1617, 0.8383, 0.599]], "relaxed_in": "r²SCAN+rVV10", "before_relaxation": {"source": "a calculated one from the Alexandria database", "space_group": "R-3m", "cell": {"a": 8.914, "c": 26.097}, "sites": [["Rb", "9d", 0.5, 0, 0.5], ["Tm", "9e", 0.5, 0, 0], ["Th", "3a", 0, 0, 0], ["Te", "6c", 0, 0, 0.2682], ["Te", "18h", 0.1624, 0.8376, 0.6004]]}}, "values": {"formation_energy_eV_per_atom": -1.576, "energy_above_hull_meV_per_atom": 6, "band_gap_eV": 1.6, "gap_is_direct": true, "least_direct_gap_eV": 1.6, "density_g_per_cm3": 5.82, "volume_Å3_per_atom": 38.34, "magnetic_order_without_4f_moments": "none", "formation_energy_with_spin_orbit_eV_per_atom": -1.557, "band_gap_with_spin_orbit_eV": 1.31, "least_direct_gap_with_spin_orbit_eV": 1.31, "dimensions_of_bonding": 3, "is_polar": false, "nearest_neighbours_Å": {"Tm–Te": 3.05, "Th–Te": 3.14, "Rb–Te": 3.62}, "neighbours": {"Rb": "6 Te at 3.62 Å [RbTe₆ octahedron, angles 75 to 105°]", "Tm": "6 Te at 3.05 Å [TmTe₆ octahedron]", "Th": "6 Te at 3.14 Å [ThTe₆ octahedron]", "Te1": "3 Tm at 3.05 Å and 3 Rb at 3.62 Å", "Te2": "2 Tm at 3.05 Å, 1 Th at 3.14 Å and 2 Rb at 3.62 Å"}, "lowest_mixture_of_other_formulas": [{"formula": "RbTmTe2", "space_group": "R-3m", "share_of_atoms": 0.8, "formation_energy_eV_per_atom": -1.62, "structure_is_by_analogy": true}, {"formula": "ThTe2", "space_group": "Pnma", "share_of_atoms": 0.2, "formation_energy_eV_per_atom": -1.425, "structure_is_by_analogy": true}], "energy_above_that_mixture_meV_per_atom": 6}, "notes_on_the_results": {"notes": ["Through its 6 Te, Tm shares edges with 4 Tm and 2 Th. Through its 6 Te, Th shares edges with 6 Tm. That count leaves out Rb.", "No moments survive from a start with parallel spins.", "The band gap is direct, at Γ.", "In VASP's r²SCAN, the gap with spin–orbit coupling is 1.34 eV, against 1.63 eV without it. Its band edges weren't searched for again with spin–orbit coupling, so its gap with that may be too wide."], "on_the_method": {"known_error": "On compounds with a large volume per atom in our tests, it missed measured formation enthalpies by 0.06 eV per atom and volumes by 1.7% on average. Its competing phases and elements may have used any of our builds. Put on one zero, their energies agreed within 0.13 meV per atom in nine of ten, but about one magnetic run in fifty ended in another state."}}, "run_times": {"relaxation_and_ground_state": ["The learned potential PET-OMat, first guess at the structure, which DFT may not use (15 atoms): 8 s on 4 vCPUs (AMD EPYC).", "Our DFT code, r²SCAN+rVV10 single point (15 atoms, 16 k-points, spin-polarised): 38 s on 4 vCPUs (Intel Xeon).", "Our DFT code, r²SCAN+rVV10 relaxation (15 atoms, 16 k-points, 6 steps): 47 s on 4 vCPUs (Intel Xeon).", "Our DFT code, r²SCAN+rVV10 relaxation (15 atoms, 108 k-points, 2 steps): 19 s on 16 vCPUs (Intel Xeon).", "Our DFT code, r²SCAN+rVV10 single point with band energies (15 atoms, 16 k-points, bands at 28 k-points): 12 s on 16 vCPUs (Intel Xeon).", "Our DFT code, r²SCAN+rVV10 single point with band energies (15 atoms, 16 k-points, bands at 3 k-points): 18 s on 4 vCPUs (Intel Xeon)."]}}